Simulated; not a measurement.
{"formula": "Ta2O3(SeO4)2", "space_group": "R-3m", "property": "electronic permittivity and Born charges", "method": {"name": "HSE06 perturbation theory, with the ions held, on the structure from r²SCAN+rVV10", "program": "dft", "known_error": "In our tests of HSE06 on 19 crystals without moments, the electronic permittivity was typically 2% from the measured one, and at worst 35% too low."}, "notes": ["Those differ slightly, which adds to the error of any difference between the runs, and can by itself fail a check.", "The indices and the reflectance, at normal incidence, hold well below the gap and above the vibrations, and the polarisability is by Clausius and Mossotti's relation. A single permittivity is a mean over directions, and the single index and the reflectance follow from the mean electronic permittivity. The principal indices are listed lowest first, and the birefringence is their spread.", "Tensors have x along a and y in the plane of a and b, and a Born tensor is that of the atom at its site's listed position, with a row for each direction of the field. An element's sites are numbered in the structure's order.", "The values leave out spin–orbit coupling.", "The remaining notes are on the crystal's structure and ground state.", "In a wide-gap oxide of Ti, V, Nb, Ta, Mo or W, the gap in r²SCAN+rVV10 is typically 0 to 15% below the measured edge of absorption, by our tests."], "caution": "Some of these results are doubtful; see the notes after them.", "structure": {"cell": {"a": 5.44, "c": 24.887}, "sites": [["Ta", "6c", 0, 0, 0.1246], ["Se", "6c", 0, 0, 0.3822], ["O", "6c", 0, 0, 0.3184], ["O", "9d", 0.5, 0, 0.5], ["O", "18h", 0.1619, 0.8381, 0.5923]], "relaxed_in": "r²SCAN+rVV10", "starting_structure": "a calculated one, made by putting other elements into a structure from the Materials Project or the Crystallography Open Database and relaxing it with the learned potential PET-OMat"}, "values": {"electronic_permittivity": 3.57, "refractive_index": 1.89, "principal_refractive_indices": [1.807, 1.928, 1.928], "birefringence": 0.121, "reflectance_below_the_gap": 0.095, "electronic_polarisability_Å3_per_formula_unit": 23.4, "electronic_permittivity_tensor": [[3.72, 0, 0], [0, 3.72, 0], [0, 0, 3.27]], "born_charges_e": [{"site": "Ta", "mean": 8.0, "tensor": [[8.71, 0, 0], [0, 8.71, 0], [0, 0, 6.58]]}, {"site": "Se", "mean": 4.52, "tensor": [[4.71, 0, 0], [0, 4.71, 0], [0, 0, 4.14]]}, {"site": "O1", "mean": -1.2, "tensor": [[-1.01, 0, 0], [0, -1.01, 0], [0, 0, -1.59]]}, {"site": "O2", "mean": -3.04, "tensor": [[-1.23, 0, 0], [0, -5.66, 2.96], [0, 1.82, -2.24]]}, {"site": "O3", "mean": -2.25, "tensor": [[-3.07, 1.15, 1.44], [1.15, -1.75, -0.83], [1.15, -0.66, -1.92]]}]}, "ground_state": {"method": "r²SCAN+rVV10", "program": "dft", "energy_above_hull_meV_per_atom": 37, "magnetic_order": "none"}, "notes_on_the_results": {"notes": ["The field's k-mesh was a little too coarse. So HSE06's response is corrected by two thirds of the change that r²SCAN shows from that mesh to a converged one, since HSE06's electronic permittivity changed by about that share in our tests. Uncorrected, the mean electronic permittivity is 3.52.", "The structure's stability wasn't tested in HSE06. In r²SCAN+rVV10 a vibration at Γ is imaginary, at 61i cm⁻¹."]}, "run_times": {"this_property": ["HSE06 single point (15 atoms, 16 k-points): 7 s on 16 vCPUs (AMD EPYC).", "HSE06 DFPT permittivity and Born charges with their ground state (15 atoms, 16 k-points): 1.8 min on 16 vCPUs (AMD EPYC).", "r²SCAN DFPT permittivity and Born charges with their ground state (15 atoms, 16 k-points): 70 s on 4 vCPUs (AMD EPYC).", "r²SCAN DFPT permittivity and Born charges with their ground state (15 atoms, 49 k-points, further k-points of its own for the field's response): 16 s on 16 vCPUs (AMD EPYC).", "Together these used 40 vCPU-minutes."]}}